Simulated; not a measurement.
{"fragment": "CH3O", "formula": "CH3O", "covered_by": "CO*, 8 in the cell, or 7.8 a nm²", "face": "Ir(111)", "about": "Part of a network of reactions for the thermal atomic layer deposition of Ir on itself. The slab was cut from the crystal at rev-vdW-DF2's lattice (a = 3.859 Å), and is 11.1 Å thick, with its lowest 67% of atoms held. In rev-vdW-DF2's tests of this slab with Cl, CO and an adatom, a finer k-mesh than the energies' moved an energy of adsorption by up to 0.02 eV (1.0%), a wider cell (where the site was the same) by 0.05 eV (2.3%), and more held layers by 0.06 eV (2.9%), where the percentages are of those energies' mean size.", "method": "Plane-wave PAW DFT in our DFT code. rev-vdW-DF2 made the structures and vibrations, from starts that learned potentials proposed, and r²SCAN+rVV10, optB88-vdW and RPBE are single points on those structures. optB88-vdW is close kin to rev-vdW-DF2, so their agreement shows little. RPBE has no dispersion, so it binds large fragments too weakly, to the slab and to each other. A star marks what is adsorbed. Energies are electronic, with no zero-point energy unless they say so. PET-MAD ran with D3 dispersion. The slab is Ir96, with its lowest 64 atoms held, in a cell of 1.03 nm² by 27.5 Å, with a dipole correction. Its k-mesh is 2×2 shifted for structures and 3×3 shifted for energies, which are extrapolated from a Gaussian smearing of 0.2 eV. Each energy had a search for lower electronic states. rev-vdW-DF2's also tested for a magnet, and the other methods have spin only where it found one. In a bond or a structure the slab's atoms are marked (s) and the layer's (l), and z is from the slab's highest atom under the layer alone. Atoms count as bonded within 1.22 times the sum of their covalent radii plus 0.1 Å, and hollows of different stacking aren't told apart. Wavenumbers are with the slab held still, so by the reduced mass the stretch of a bond to one of its atoms is too low, by up to about half where that atom is much the lighter. The layer is held still too, so the stretch of a heavy atom's bond to one of its light atoms can be several times too low. The layer's copies are spectators, and whatever the equation names is added to them. Every structure has that same count, which stay whole on the slab but are arranged anew, and its energy is taken against the layer alone, as its own search arranged it, which needn't be the lowest way. What is added can squeeze the spectators into the rest of a small cell, which can cost more than on a wide face at this coverage. Only a metal atom that is added, bare or in a complex, may bond to spectators, and not if one of its ligands is their like. Any other bond to one counts as another species, and so as another step. Whether such a layer would form, or last at a process's temperature, isn't tested here.", "the_layer_alone_in_rev-vdW-DF2": {"copies_by_their_bonds": {"C to 1 Ir": 8}}, "known_errors": ["Against 9 binding energies of H, O and small molecules on Ru, Rh and Ir, derived from measurements, the mean absolute error was 0.33 eV (29% of the mean size) in rev-vdW-DF2, 0.49 (43%) in r²SCAN+rVV10, 0.33 (29%) in optB88-vdW and 0.29 (25%) in RPBE. In rev-vdW-DF2, all of them were too strong. RPBE's error is mostly that of NH₃ and two alkanes, which it binds too weakly or not at all. In rev-vdW-DF2, 7 differences between them of over 0.2 eV (0.61 on average) were 25% off, and 100% had the right sign. So rev-vdW-DF2 missed our pass mark (0.2 eV and 25%, with differences under 50% off and 85% right in sign). Trends between faces are barely tested. No measured case had a halogen, a precursor or a large ligand, or was on Mo or a compound.", "That check is of clean faces. Among spectators only two values were checked, water's binding among O on Ru and CO's barrier to burning among O on Rh (with 0.44 of a layer, against the measured 0.5), and the mean absolute error was 0.18 eV (20% of the mean size) in rev-vdW-DF2, 0.33 (37%) in r²SCAN+rVV10, 0.18 (21%) in optB88-vdW and 0.27 (30%) in RPBE. These are too few for a pass.", "A lower arrangement may exist. A fragment that is no step's reactant has seldom had such a start.", "Of 161 random states and tops on covered faces, a search twice as long from another seed found one lower by over 0.1 eV for 29 (18%), by 1.12 eV at most, and only a higher one for 25. It found one for 1 of the 2 that had none.", "In 14 random cases with no spin in the narrower cells, VASP's r²SCAN+rVV10 gave the saddles' heights over their two ends within 0.008 eV of this program's on average (1.0% of their mean size), and 0.04 eV at worst."], "search": "The learned potential PET-MAD relaxed 72 starts, and then 48 changes to the lowest. Some were set aside, as it bonded to a spectator (3 starts); it broke up (1 start). Another learned potential relaxed the lowest again. DFT relaxed 5 of the proposed structures.", "reaction": "CH4(g) + H2O(g) → CH3O* + 1.5 H2(g)", "its_energy_eV": {"covered": {"rev-vdW-DF2": 1.35, "r²SCAN+rVV10": 1.31, "optB88-vdW": 1.24, "RPBE": 2.47, "range": "1.23 eV, 77% of their mean size (0.11 eV without RPBE)", "signs": "agree"}, "clean": {"rev-vdW-DF2": 1.13, "r²SCAN+rVV10": 1.09, "optB88-vdW": 1.07, "RPBE": 1.99}}, "rise_from_the_clean_face_eV": {"rev-vdW-DF2": 0.22, "r²SCAN+rVV10": 0.22, "optB88-vdW": 0.17, "RPBE": 0.49, "range": "0.32 eV, 116% of their mean size (0.05 eV without RPBE)", "signs": "agree"}, "in_rev-vdW-DF2": {"bonded": "O to 2 Ir", "bonded_on_the_clean_face": "O to 3 Ir", "bonds_to_the_slab_Å": {"O5–Ir(s)": [2.16, 2.17]}, "own_bonds_Å": {"C1–H2": 1.1, "C1–H3": 1.1, "C1–H4": 1.1, "C1–O5": 1.44}, "bader_charge_e": -0.37, "bader_charges_e": {"C1": 0.45, "H2": 0.05, "H3": 0.02, "H4": 0.05, "O5": -0.94}, "work_function_eV": {"the_layer_alone": 6.23, "with_it": 5.94}, "wavenumbers_cm-1": "91 131 202 246 296 351 942 1092 1118 1391 1411 1419 2893 2981 3015", "to_the_nearest_spectators_Å": ["H2–O(l) 2.75", "H3–O(l) 2.86", "H3–C(l) 2.99"], "structure_Å": "C1 0.00 0.00 2.65; H2 -0.88 -0.28 3.24; H3 -0.05 1.08 2.41; H4 0.92 -0.21 3.22; O5 0.02 -0.80 1.46; Ir(s) -1.29 -0.45 -0.23; Ir(s) 1.34 -0.45 -0.23; O(l) -3.60 0.00 2.94; O(l) -1.19 3.65 2.95; C(l) 2.62 2.28 1.81"}, "run_times": ["a search for a fragment's layers with the learned potential PET-MAD (136 atoms): 3,047 s on 16 vCPUs (AMD EPYC).", "anneals by molecular dynamics, and relaxations with a learned potential, and not DFT (112 atoms): 83 s on one shared H100.", "relaxations with a learned potential, and not DFT, 2 runs (112 to 117 atoms): 1 to 2 s each on one shared H100.", "rev-vdW-DF2 relaxation of a slab in our DFT code, 10 runs (112 to 117 atoms): 79 to 524 s each on 16 vCPUs (AMD EPYC, Intel Xeon).", "rev-vdW-DF2 single point on a slab in our DFT code, with a search for lower electronic states, 4 runs (112 to 117 atoms): 47 to 1,033 s each on 16 vCPUs (AMD EPYC, Intel Xeon).", "a search for a fragment's poses with the learned potential PET-MAD (101 atoms): 302 s on 16 vCPUs (AMD EPYC).", "a search for a fragment's poses among spectators with the learned potential PET-MAD (117 atoms): 445 s on 16 vCPUs (Intel Xeon).", "r²SCAN+rVV10 single point on a slab in our DFT code, with a search for lower electronic states, 2 runs (112 to 117 atoms): 358 to 541 s each on 16 vCPUs (AMD EPYC, Intel Xeon).", "optB88-vdW single point on a slab in our DFT code, with a search for lower electronic states, 2 runs (112 to 117 atoms): 72 to 85 s each on 16 vCPUs (AMD EPYC).", "RPBE single point on a slab in our DFT code, with a search for lower electronic states, 2 runs (112 to 117 atoms): 49 to 76 s each on 16 vCPUs (AMD EPYC).", "rev-vdW-DF2 force constants of an adsorbate by finite differences in our DFT code (117 atoms): 1,173 s on 16 vCPUs (Intel Xeon)."]}